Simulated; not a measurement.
{"formula": "Mo", "space_group": "Im-3m", "property": "the elastic constants, and the bulk, shear and Young's moduli", "method": {"name": "small strains, starting from the crystal as relaxed in rVV10", "program": "VASP 6.6.1", "run_in": "rVV10", "as_run": ["VASP strained the relaxed crystal, in rVV10."], "in_general": "The cell is strained slightly along each independent direction, its atoms are relaxed, and the elastic constants are read from the stresses, in the ground state's own method and magnetic order. The moduli are Hill's means for a dense polycrystal at 0 K. They say how a perfect crystal gives at first, and nothing of when it yields or breaks. Our DFT code, VASP or ABINIT gives the forces and stresses, and our own scripts fit the constants to them. Outside our DFT code they also relax the atoms, and they correct VASP's stress for its cutoff."}, "notes": ["VASP strained the relaxed crystal, in rVV10."], "structure": {"cell": {"a": 3.186}, "sites": [["Mo", "2a", 0, 0, 0]], "relaxed_in": "rVV10", "starting_structure": "a measured one from the Crystallography Open Database"}, "values": {"bulk_modulus_in_GPa": 253, "shear_modulus_in_GPa": 119, "Young's_modulus_in_GPa": 308}, "notes_on_the_results": {"notes": ["Elastic constants in GPa (atoms relaxed under strains of about 2%): C₁₁ = 448, C₁₂ = 156, C₄₄ = 104.", "A polycrystal, by Hill's mean: bulk modulus 253 GPa, shear modulus 119 GPa, Young's modulus 308 GPa, Poisson's ratio 0.30."]}, "run_times": {"this_calculation": ["The learned potential PET-OMat, finite-difference Hessian to precondition DFT's relaxation, 2 runs (1 atom): 1 s each on 4 vCPUs (Intel Xeon).", "VASP, rVV10 relaxation in a fixed cell for the elastic constants, 2 runs (1 atom, 29×29×29 k-mesh, 1 step): 67 to 91 s each on 16 vCPUs (AMD EPYC).", "Together these used 42 vCPU-minutes."]}}